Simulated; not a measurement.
{"formula": "MgSc2S3", "space_group": "Pnma", "property": "plasma frequency and Fermi velocity", "method": {"name": "r²SCAN", "program": "The DFT code and BoltzTraP2 26.3.1", "known_error": "In our tests on 28 metals, its plasma frequencies missed the measured ones by 13% in the median and were mostly too high, most of all in the magnets Fe and FeSn, at 1.7 and 2.6 times the measured."}, "notes": ["BoltzTraP2 interpolated the bands from 1521 irreducible k-points. The sums over the Fermi surface are at 300 K, without spin–orbit coupling. The plasma frequency is Drude's, unscreened. All electrons are taken to have one mean free path λ, which isn't calculated. Correlations that make electrons heavier are left out."], "caution": "The crystal's structure or ground state is in some doubt; see the notes after the results.", "structure": {"cell": {"a": 7.365, "b": 5.198, "c": 11.09}, "sites": [["Mg", "4c", 0.1218, 0.25, 0.0833], ["Sc", "4c", 0.1174, 0.25, 0.419], ["Sc", "4c", 0.1223, 0.25, 0.7458], ["S", "4c", 0.3655, 0.25, 0.9197], ["S", "4c", 0.3714, 0.25, 0.2498], ["S", "4c", 0.3789, 0.25, 0.5813]], "relaxed_in": "r²SCAN", "starting_structure": "a calculated one from the Alexandria database"}, "values": {"plasma_frequency_eV": 3.94, "rms_fermi_velocity_1e5_m_per_s": 5.46, "resistivity_times_mean_free_path_1e-16_ohm_m2": 18.3, "lowest_plasma_frequency_eV": 2.65, "highest_plasma_frequency_eV": 5.02, "resistivity_times_mean_free_path_along_best_axis_1e-16_ohm_m2": 12.6, "resistivity_times_mean_free_path_along_worst_axis_1e-16_ohm_m2": 36.7}, "ground_state": {"method": "r²SCAN", "program": "dft", "energy_above_hull_meV_per_atom": 67, "magnetic_order": "none"}, "notes_on_the_results": {"notes": ["The plasma frequency is 5.02 eV along b, 3.80 along a and 2.65 along c, with a root mean square of 3.94. On their own k-mesh, these sums have 0.35 states per eV and atom at the Fermi level.", "The resistivity times λ is 12.6 × 10⁻¹⁶ Ω m² along b, 17.3 along a and 36.7 along c, with a harmonic mean of 18.3.", "The remaining notes are on the crystal's structure and ground state.", "Another structure of this formula, one from OQMD in space group P-3m1, lies 44 meV per atom below the crystal."]}, "run_times": {"this_property": ["r²SCAN single point with band energies, 10 runs (24 atoms, 108 k-points): from 25 s (bands at 42 k-points) to 1.8 min (bands at 602 k-points) on 16 vCPUs (Intel Xeon), summing to 10 min.", "BoltzTraP2, band interpolation and Boltzmann transport, 5 runs (24 atoms, 11 bands): from 3 s (42 irreducible k-points) to 15 s (1,521 irreducible k-points) on 4 vCPUs (AMD EPYC), summing to 35 s.", "Together these used 2.7 vCPU-hours."]}}